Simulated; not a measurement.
{"formula": "BaSr2Zn6", "space_group": "P6/mmm", "property": "orbital make-up of the electronic states", "method": {"name": "r²SCAN, with Löwdin's projections of the states", "program": "our DFT code", "known_error": "In our tests on 61 crystals, our DFT code and VASP agreed within 0.05 eV on a centre and 1 point on a share nine times in ten, but another choice of orbitals often changes a share by 10 to 60% of itself, and typically moves a centre by 0.1 eV, or by 0.3 for an early metal's d and 0.7 for a metal's p."}, "notes": ["Our DFT code projects the states on free atoms' orbitals, made orthogonal by Löwdin's method, and our own script averages over energy, so counts and shares are approximate.", "A shell's centre is the mean energy of the middle 80% of its filled states, over all its element's atoms, and its marks are the means around their 10% and 90% points. Its count includes its share of the bonds, so a formally empty shell has one too.", "In our tests against measurement (in arXiv:1505.05245 and arXiv:2007.11150), r²SCAN put the d states of Zn and Cd 1.6 to 3.2 eV too high.", "Energies are from the Fermi level, and states are counted down to −17 eV. A shell may have gaps between its marks, so its centre is a mean and needn't be a level. Weight in a distant band can pull a mark far out, and the centre too.", "Densities of states are of both spins, and are converged to about 5%, except beside narrow peaks and in dips. Those at the Fermi level are averaged over about 0.1 eV, so beside a steep edge they take in its tail.", "The empty d shells of Ba and Sr are projected on for the shares, and not for the counts.", "The d shells of Ba and Sr are wide enough to take in part of the neighbours' states, so their weight at the Fermi level can be too high.", "These states are calculated without spin–orbit coupling, which would split Ba 5p."], "caution": "Some of these results are doubtful; see the notes after them.", "structure": {"cell": {"a": 7.845, "c": 4.421}, "sites": [["Ba", "1a", 0, 0, 0], ["Sr", "2c", "1/3", "2/3", 0], ["Zn", "6k", 0.3377, 0, 0.5]], "relaxed_in": "r²SCAN", "starting_structure": "a calculated one from the Alexandria database"}, "values": {"filled_shells": {"Ba 5p": {"electrons_per_atom": 6.0, "centre_eV": -13.79, "lower_mark_eV": -13.9, "upper_mark_eV": -13.6}, "Zn 3d": {"electrons_per_atom": 10.0, "centre_eV": -7.35, "lower_mark_eV": -7.7, "upper_mark_eV": -7.0}}, "states_at_the_fermi_level_per_eV_per_atom": 0.74, "mean_states_per_eV_per_atom_in_ranges_from_the_fermi_level": {"−1.5 to 0 eV": 0.48, "−0.3 to 0 eV": 0.7, "0 to 0.3 eV": 0.7, "0 to 1.5 eV": 0.68}, "shares_at_the_fermi_level_percent": {"Sr 4d": 27, "Ba 5d": 18, "Zn 3d": 1, "the rest": 54}, "states_at_the_fermi_level_per_eV_per_atom_of_its_element": {"Ba 5d": 1.21, "Sr 4d": 0.9, "Zn 3d": 0.006}}, "ground_state": {"method": "r²SCAN", "program": "our DFT code", "energy_above_hull_meV_per_atom": 13, "magnetic_order": "none"}, "notes_on_the_results": {"notes": ["Within 1.5 eV of the Fermi level the density of states, per eV and atom and averaged over about 0.1 eV, is highest (0.82) at +0.75 eV. Within 1.5 eV of the Fermi level it is lowest (0.23) at the lower end of that range.", "The rest of the states lies in shells that aren't named, such as most elements' outer s, or in no orbital, as between the atoms. At the Fermi level it is so large that the named shells are a poor description. Most metals' empty p shells aren't projected on, so their neighbours' counts and shares take in part of that weight."]}, "run_times": {"this_property": ["Our DFT code, r²SCAN single point with density of states, 2 runs (9 atoms, 288 k-points, 1,500-point k-mesh for the density of states): 14 to 16 s each on 16 vCPUs (AMD EPYC).", "Of these, the runs added for the analysis of the shells (methods run: r²SCAN) used 3.7 vCPU-minutes.", "Of these, the runs added for the analysis of the Fermi level (methods run: r²SCAN) used 4.3 vCPU-minutes.", "A calculation may also rest on runs that weren't added for it."]}}